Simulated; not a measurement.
{"formula": "VMnRu2", "space_group": "P4/mmm", "property": "magnetic ground state among collinear orders", "method": {"name": "r²SCAN", "program": "dft", "known_error": "On metals of V to Ni other than oxides and halides in our tests, it told rightly whether a magnet has a net moment or is an antiferromagnet in 82 of 96, made strong magnets' net moments 14% too large on average, and gave moments to 13 of 22 that have no magnetic order. Its competing phases and elements may have used any of our builds. Put on one zero, their energies agreed within 0.13 meV per atom in nine of ten, but about one magnetic run in fifty ended in another state."}, "notes": ["The moments are spins alone, and a site's is that within a sphere whose radius is about 0.4 of its atom's shortest bond.", "The polarisation is averaged over about 0.1 eV.", "Moments that are too large can reverse the polarisation's sign, as they do in iron.", "In our tests r²SCAN made most magnetic metals' net moments too large, a few by over half. A weak moment can be several times too large, and even a large one may not be real."], "caution": "Some of these results are doubtful; see the notes after them.", "values": {"magnetic_order": "ferromagnetic", "kind_of_order_is_decided_in_this_method": true, "net_moment_μB_per_formula_unit": 3.84, "magnetisation_T": 0.84, "site_moments_μB": {"V": 0.21, "Mn": 3.5, "Ru": 0.05}, "spin_polarisation_at_fermi_level_percent": 46, "list_of_orders": [{"order": "parallel spins", "energy_meV_per_magnetic_atom": 0}, {"order": "spins opposed in none of the Mn–Mn pairs at 3.04 Å and 1/4 at 4.20 Å", "energy_meV_per_magnetic_atom": 26}, {"order": "spins opposed in all of the Mn–Mn pairs at 3.04 Å and all at 4.20 Å", "energy_meV_per_magnetic_atom": 66}, {"order": "spins opposed in none of the Mn–Mn pairs at 3.04 Å and half at 4.20 Å", "energy_meV_per_magnetic_atom": 73}]}, "structure": {"cell": {"a": 4.195, "c": 3.041}, "sites": [["V", "1a", 0, 0, 0], ["Mn", "1c", 0.5, 0.5, 0], ["Ru", "2e", 0, 0.5, 0.5]], "relaxed_in": "r²SCAN", "starting_structure": "a calculated one from the Open Quantum Materials Database"}, "ground_state": {"method": "r²SCAN", "program": "dft", "energy_above_hull_meV_per_atom": 8}, "notes_on_the_results": {"notes": ["By their coarse meshes of k-points, the list's energies can be several meV off.", "The crystal lies 8 meV per atom above another structure of this formula, one from the Materials Project in space group Fm-3m.", "This is the lowest state found from ten collinear starts. The list's distances and energies, per Mn, are from rougher runs with fewer k-points, on the structure relaxed from parallel spins. With the two compared states relaxed and with the full k-points, the best other state of short period (spins opposed in all of the pairs at 3.04 Å and all at 4.20 Å) lies 61 meV per Mn higher. An order that turns over less often, as with two layers up and two down, or unevenly, as with one spin in four, lies closer to parallel spins, at +22 meV per Mn with the full k-points, but isn't counted as the best other state. The list leaves out further states, from +98 up."]}}